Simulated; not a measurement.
{"formula": "Pb4(BO3)2(SO4)", "space_group": "P2_1/c", "property": "relaxed structure and ground state", "method": {"name": "PBEsol", "program": "VASP 6.6.1", "in_general": "The crystal is relaxed with density functional theory in VASP, a plane-wave PAW code, using PBEsol, a GGA functional, with spin. DFT starts from a learned potential's guess (PET-MAD or PET-OMat) where that lies near the starting structure, and from the starting structure too where the guess goes far. A few collinear magnetic orders are tried wherever a moment survives, and the relaxation keeps the starting symmetry unless such an order lowers it. All this is at 0 K, for perfectly ordered crystals, without zero-point energy, spin–orbit coupling, a Hubbard U or long-range dispersion forces. VASP gives the energies, forces and stresses, and our own optimiser moves the atoms and the cell, with the stress corrected for the finite cutoff.", "caveats": ["Spin–orbit coupling, which is left out, may narrow this gap. In our tests on 186 insulators with lead, pooled over methods from PBE and r²SCAN to hybrids and G₀W₀, it took 0.3 eV off the gap in the median, and up to 1.4."]}, "structure": {"cell": {"a": 6.925, "b": 15.941, "c": 9.542, "beta": 109.54}, "sites": [["Pb", "4e", -0.0016, 0.1834, 0.4252], ["Pb", "4e", 0.1376, 0.0624, 0.7957], ["Pb", "4e", 0.3491, 0.069, 0.1992], ["Pb", "4e", 0.4571, 0.6685, 0.9102], ["B", "4e", 0.2043, 0.244, 0.2287], ["B", "4e", 0.267, 0.502, 0.9995], ["S", "4e", 0.285, 0.6297, 0.508], ["O", "4e", 0.0571, 0.2026, 0.7463], ["O", "4e", 0.0868, 0.5933, 0.5057], ["O", "4e", 0.1826, 0.5094, 0.8459], ["O", "4e", 0.2328, 0.0688, 0.5728], ["O", "4e", 0.2584, 0.2436, 0.103], ["O", "4e", 0.2837, 0.1817, 0.3358], ["O", "4e", 0.2949, 0.7215, 0.5438], ["O", "4e", 0.3108, 0.6173, 0.3604], ["O", "4e", 0.3885, 0.5668, 0.0767], ["O", "4e", 0.4562, 0.588, 0.6284]], "relaxed_in": "PBEsol", "starting_structure": "a measured one from the Crystallography Open Database", "before_relaxation": {"space_group": "P2_1/c", "cell": {"a": 6.936, "b": 15.878, "c": 9.605, "beta": 110.77}, "sites": [["Pb", "4e", 0.0065, 0.1779, 0.4249], ["Pb", "4e", 0.1447, 0.0603, 0.7964], ["Pb", "4e", 0.3497, 0.0714, 0.2047], ["Pb", "4e", 0.4379, 0.6756, 0.9053], ["B", "4e", 0.2041, 0.2479, 0.2257], ["B", "4e", 0.263, 0.5039, 0.9989], ["S", "4e", 0.2847, 0.6338, 0.512], ["O", "4e", 0.0576, 0.1973, 0.7388], ["O", "4e", 0.0853, 0.5986, 0.4966], ["O", "4e", 0.1791, 0.5066, 0.8438], ["O", "4e", 0.2309, 0.0648, 0.5754], ["O", "4e", 0.2607, 0.2471, 0.1042], ["O", "4e", 0.2796, 0.1848, 0.3329], ["O", "4e", 0.2956, 0.7232, 0.5596], ["O", "4e", 0.3177, 0.631, 0.369], ["O", "4e", 0.3844, 0.5701, 0.0724], ["O", "4e", 0.4489, 0.589, 0.6284]]}}, "values": {"volume_Å3_per_atom": 14.6, "density_g_per_cm3": 6.98, "formation_energy_eV_per_atom": -1.697, "band_gap_eV": 2.96, "least_direct_gap_eV": 3.08, "magnetic_order": "none"}, "measured": ["Measured at 294 K: a = 6.936 Å, b = 15.878 Å, c = 9.605 Å and β = 110.77° (Ruan et al., Journal of Solid State Chemistry, 2018; COD 1561146). The relaxed volume is 0.4% larger. In the measured cell, the relaxed fractional coordinates put every atom within 0.24 Å of its measured place."], "notes_on_the_results": {"notes": ["Relaxed Pb₄(BO₃)₂(SO₄): space group P2_1/c, 68 atoms in the primitive cell, 14.60 Å³ per atom, 6.98 g/cm³", "Neighbours: Pb1 has 7 O (5 at 2.33 to 2.63 and 2 at 2.97 to 3.04 Å) [1 more O at 3.26 Å]. Pb2 has 5 O at 2.31 to 2.87 Å [1 more O at 3.09 Å]. Pb3 has 6 O at 2.30 to 2.93 Å [1 more O at 3.02 Å]. Pb4 has 6 O (5 at 2.43 to 2.63 and 1 at 2.98 Å) [1 more O at 3.10 Å]. B1 and B2 have 3 O at 1.37 to 1.40 Å. S has 4 O (1 at 1.48, 1 at 1.49 and 2 at 1.50 Å). O1 has 1 B at 1.38 Å and 3 Pb (1 at 2.31, 1 at 2.62 and 1 at 2.97 Å). O2 and O8 have 1 S at 1.48 to 1.49 Å and 1 Pb at 2.71 to 2.87 Å (S–O–Pb 128 to 140°). O3 and O9 have 1 B at 1.38 to 1.39 Å and 2 Pb at 2.30 to 2.43 Å. O4 and O6 have 1 B at 1.39 to 1.40 Å and 3 Pb at 2.35 to 2.63 Å. O5 has 1 B at 1.37 Å and 3 Pb (1 at 2.33, 1 at 2.46 and 1 at 2.93 Å). O7 has 1 S at 1.50 Å and 2 Pb at 2.63 Å. O10 has 1 S at 1.50 Å and 3 Pb (1 at 2.69, 1 at 2.76 and 1 at 2.98 Å). The shortest Pb–B distance is 2.88 Å and Pb–Pb 3.57 Å.", "Formation energy: −1.697 eV per atom, from fcc Pb (space group Fm-3m), α-rhombohedral B (space group R-3m), orthorhombic S₈ (space group Fddd) and O₂ molecules.", "Magnetism: no moments survive from a start with parallel spins.", "Band gap (PBEsol): 2.96 eV, indirect, from the zone-boundary point k = (0, 0.5, 0.5) to Γ. The least direct gap is 3.08 eV, at Γ. Spin–orbit coupling, which is left out, may narrow this gap. In our tests on 186 insulators with lead, pooled over methods from PBE and r²SCAN to hybrids and G₀W₀, it took 0.3 eV off the gap in the median, and up to 1.4. Here k is in the reciprocal axes of the conventional cell."]}, "run_times": {"this_calculation": ["The learned potential PET-MAD, first guess at the structure, which DFT may not use (68 atoms): 17 s on 4 vCPUs (Intel Xeon).", "VASP, PBEsol single point (68 atoms, 6 k-points, spin-polarised, light settings): 12 min on 32 vCPUs (AMD EPYC).", "The learned potential PET-OMat, finite-difference Hessian to precondition DFT's relaxation, 2 runs (68 atoms): 21 to 24 s each on 4 vCPUs (Intel Xeon).", "VASP, PBEsol relaxation, 2 runs (68 atoms): 29 min (6 k-points, 5 steps) and 52 min (24 k-points, 3 steps) on 32 vCPUs (AMD EPYC).", "VASP, PBEsol single point with band energies (68 atoms, 12 k-points, bands at 74 k-points): 71 min on 32 vCPUs (AMD EPYC).", "Together these used 88 vCPU-hours."]}}